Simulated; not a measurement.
{"formula": "Cs3Mn2InCl9", "space_group": "P-3m1", "property": "relaxed structure and formation energy", "method": {"name": "r²SCAN+U+rVV10 (U = 1.7 eV on Mn)", "program": "dft", "known_error": "On oxides and halides with a U in our tests, it missed measured formation enthalpies by 0.03 eV per atom and volumes by 2% on average. Its competing phases and elements may have used any of our builds. Put on one zero, their energies agreed within 0.13 meV per atom in nine of ten, but about one magnetic run in fifty ended in another state."}, "notes": ["A learned potential took the relaxation's first steps, and DFT finished it. No distortion of lower symmetry was looked for, except any that an order of spins or orbitals brings, so the crystal may be unstable against one.", "The hull is built from a list of measured and predicted phases of these elements, in the same method. Most of those were relaxed by a learned potential and then loosely by DFT, which in a few left the potential's cell as it was.", "The energies of the metals with a U, and of O₂, F₂ and Cl₂, each have a shift that is fitted to measured formation enthalpies.", "The states at the Fermi level are averaged over about 0.1 eV.", "A label such as Cs1 counts that element's sites, in the structure's order.", "The formation energy is relative to bcc Cs, Mn's fitted energy, fcc In and Cl₂'s fitted energy.", "Our list of phases has no other structure of this formula, so none was compared.", "r²SCAN+U+rVV10 can choose the wrong magnetic order, or give one to a crystal that really has none."], "caution": "Some of these results are doubtful; see the notes after them.", "values": {"formation_energy_eV_per_atom": -1.858, "energy_above_hull_meV_per_atom": 46, "band_gap_eV": 0.0, "states_at_fermi_level_per_eV_per_atom": 0.13, "unenhanced_sommerfeld_coefficient_mJ_per_K2_per_mol_of_atoms": 0.31, "density_g_per_cm3": 3.75, "volume_Å3_per_atom": 27.79, "magnetic_order": "antiferromagnetic", "kind_of_order_is_decided_in_this_method": true, "net_moment_μB_per_formula_unit": 0.0, "dimensions_of_bonding": 3, "is_polar": false, "nearest_neighbours_Å": {"Mn–Cl": 2.52, "In–Cl": 2.71, "Cs–Cl": 3.65}, "neighbours": {"Cs1": "12 Cl (6 at 3.65 and 6 at 3.66 Å) [CsCl₁₂ cuboctahedron]", "Cs2": "12 Cl (9 at 3.66 and 3 at 3.69 Å) [CsCl₁₂ cuboctahedron]", "Mn": "6 Cl (3 at 2.52 and 3 at 2.55 Å) [MnCl₆ octahedron]", "In": "6 Cl at 2.71 Å [InCl₆ octahedron]", "Cl1": "2 Mn at 2.55 Å (180° apart) and 4 Cs at 3.66 Å", "Cl2": "1 Mn at 2.52 Å, 1 In at 2.71 Å (Mn–Cl–In 179°) and 4 Cs (1 at 3.65, 2 at 3.66 and 1 at 3.69 Å)"}, "lowest_mixture_of_other_formulas": [{"formula": "CsMnCl3", "space_group": "R-3m", "share_of_atoms": 0.667, "formation_energy_eV_per_atom": -1.982, "structure_is_from": "the Materials Project"}, {"formula": "Cs3In2Cl9", "space_group": "R-3c", "share_of_atoms": 0.311, "formation_energy_eV_per_atom": -1.87, "structure_is_from": "the Materials Project"}, {"formula": "In", "share_of_atoms": 0.022}], "energy_above_that_mixture_meV_per_atom": 46}, "structure": {"cell": {"a": 7.321, "c": 8.981}, "sites": [["Cs", "1a", 0, 0, 0], ["Cs", "2d", "1/3", "2/3", 0.3332], ["Mn", "2d", "1/3", "2/3", 0.8419], ["In", "1b", 0, 0, 0.5], ["Cl", "3e", 0.5, 0, 0], ["Cl", "6i", 0.1733, 0.8267, 0.6759]], "relaxed_in": "r²SCAN+U+rVV10 (U = 1.7 eV on Mn)", "before_relaxation": {"source": "a calculated one from the Alexandria database", "space_group": "P-3m1", "cell": {"a": 7.424, "c": 9.119}, "sites": [["Cs", "1a", 0, 0, 0], ["Cs", "2d", "1/3", "2/3", 0.3312], ["Mn", "2d", "1/3", "2/3", 0.8408], ["In", "1b", 0, 0, 0.5], ["Cl", "3e", 0.5, 0, 0], ["Cl", "6i", 0.1754, 0.8246, 0.6793]]}}, "notes_on_the_results": {"notes": ["Through its 6 Cl, Mn shares corners with 3 Mn (Mn–Cl–Mn 180°) and 3 In. Through its 6 Cl, In shares corners with 6 Mn. That count leaves out Cs.", "Occupations of the d shells' natural orbitals, out of 1 for each spin, with U = 1.7 eV on Mn: Mn, majority 1.00 × 3, 0.99 × 2 and minority 0.11 × 2, 0.03 × 3.", "The electrons with a U may settle in several states, and this is the lowest that a search found in this cell.", "Its Fermi level lies about 0.6 eV above a gap of about 1.5 eV, with 2 electrons between them for every 30 atoms, and about 1.1 eV below a gap of about 1.5 eV, with 2 holes between them for every 30 atoms.", "The crystal comes out as a metal with its U, which suits insulators: a U favours moments, and an order of charges or orbitals that would open a gap can be missed."]}, "run_times": {"relaxation_and_ground_state": ["The learned potential PET-OMat, first guess at the structure, which DFT may not use (15 atoms): 10 s on 4 vCPUs (AMD EPYC).", "r²SCAN+U+rVV10 single point, 4 runs (spin-polarised): from 29 s (15 atoms, 18 k-points) to 33 s (30 atoms, 9 k-points, light settings) on 4 vCPUs (Intel Xeon), summing to 2.0 min.", "r²SCAN+U+rVV10 single point, 10 runs (spin-polarised): from 10 s (15 atoms, 4×4×4 k-mesh, light settings) to 47 s (30 atoms, 144 k-points) on 16 vCPUs (Intel Xeon), summing to 3.8 min.", "r²SCAN+U+rVV10 search for the lowest filling of the orbitals, 2 runs (spin-polarised, light settings): 64 s (30 atoms, 4 k-points) and 80 s (15 atoms, 9 k-points) on 4 vCPUs (Intel Xeon).", "r²SCAN+U+rVV10 relaxation (15 atoms, 100 k-points, spin-polarised, 5 steps): 20 s on 16 vCPUs (Intel Xeon).", "r²SCAN+U+rVV10 single point with band energies (30 atoms, 144 k-points, bands at 51 k-points, spin-polarised): 2.4 min on 16 vCPUs (Intel Xeon).", "Together these used 2.0 vCPU-hours."]}}